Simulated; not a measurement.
{"formula": "K2PtH4", "space_group": "P4_2/mnm", "property": "refractive index and optical absorption", "method": {"name": "r²SCAN by independent particles, moved to HSE06's gap, without excitons, local fields, phonons or spin–orbit coupling", "program": "dft", "known_error": "In our tests on 54 crystals with direct gaps over 1.2 eV, it missed the refractive index measured below the gap by 3% on average, while Abbe numbers were about a quarter too high, and absorption near the edge was often only half the measured."}, "notes": ["If p, d or f levels of Pt form a band edge, spin–orbit coupling mixes them, which can brighten a weak or forbidden transition, though not one that parity forbids, and can shrink the spread between polarisations.", "The onsets share the error of HSE06's gap. In our tests on nine compounds of Pd, Pt or Ir without moments, none an oxide, fluoride or chloride, HSE06 missed the measured gap by 0.3 eV on average, either way.", "Coordinates of k are in the reciprocal axes of the conventional cell.", "The remaining notes are on the crystal's structure and ground state.", "The gap in r²SCAN is typically 20 to 30% too narrow, by our tests.", "With spin–orbit coupling a gap in r²SCAN is usually too narrow, so it needn't be nearer the real one than the gap without."], "caution": "Some of these results are doubtful; see the notes after them.", "structure": {"cell": {"a": 5.583, "c": 8.107}, "sites": [["K", "4d", 0, 0.5, 0.25], ["Pt", "2a", 0, 0, 0], ["H", "4e", 0, 0, 0.2032], ["H", "4f", 0.2088, 0.2088, 0]], "relaxed_in": "r²SCAN", "starting_structure": "a calculated one from the Materials Project"}, "values": {"refractive_index_at_long_wavelengths": 1.75, "electronic_permittivity": 3.06, "refractive_index_at_589_nm": 1.8, "birefringence_at_long_wavelengths": 0.01, "birefringence_at_589_nm": 0.001, "abbe_number": 20, "onset_of_direct_absorption_at_1_per_μm_eV": 4.48, "onset_above_band_gap_eV": 0.04, "onset_of_direct_absorption_at_10_per_μm_eV": 4.58, "direct_absorption_at_589_nm_per_μm": 0, "efficiency_of_an_ideal_solar_cell_0.5_μm_thick_by_direct_absorption_percent": 0.0}, "ground_state": {"method": "r²SCAN", "program": "dft", "energy_above_hull_meV_per_atom": 0, "magnetic_order": "none"}, "notes_on_the_results": {"notes": ["Every transition is moved up by 0.82 eV, which makes the least direct gap 4.45 eV, as in HSE06. That is also its band gap, to within 0.02 eV.", "The transition across r²SCAN's least direct gap, at a point near k = (0.33, 0.33, 0), is weak: its Kane energy 2|p|²/m is 0.09 eV, as a mean over polarisations (0.14 across c and 0.00 along c). The first transition at that point whose mean Kane energy is 1 eV or more lies 0.51 eV higher.", "Some polarisation reaches 1 per μm at 4.47 eV, and at 4.79 eV all of them do, a spread of 0.32 eV. By axis, it is first reached at 4.47 eV across c and 4.79 eV along c.", "Up to 11 eV, the mean ε₂, smoothed, has peaks of 3.3 at 5.1 eV, 3.4 at 5.6 eV, 3.3 at 6.9 eV and 2.4 at 9.7 eV.", "Spin–orbit coupling, which is left out, narrows the least direct gap by 0.29 eV, and may move the onsets by as much."]}, "run_times": {"this_property": ["HSE06 single point with band energies (14 atoms, 32 k-points, bands at 1 k-point): 17 s on 16 vCPUs (AMD EPYC).", "r²SCAN single point with independent-particle optics, 2 runs (14 atoms, 64 k-points): 9 s (1 k-point for the optics, 38 empty bands) and 73 s (61 empty bands) on 4 vCPUs (AMD EPYC).", "Together these used 10 vCPU-minutes."]}}